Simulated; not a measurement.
{"formula": "WRuB4", "space_group": "P-6m2", "property": "relaxed structure and formation energy", "method": {"name": "r²SCAN", "program": "dft", "known_error": "On alloys and other crystals with few anions or none in our tests, it missed measured formation enthalpies by 0.05 eV per atom and volumes by 1.5% on average. Its competing phases and elements may have used any of our builds. Put on one zero, their energies agreed within 0.13 meV per atom in nine of ten, but about one magnetic run in fifty ended in another state."}, "notes": ["A learned potential took the relaxation's first steps, and DFT finished it. No distortion of lower symmetry was looked for, except any that an order of spins or orbitals brings, so the crystal may be unstable against one.", "The values with spin–orbit coupling rest on a further run, with no atom moved. All the others leave it out.", "The hull is built from a list of measured and predicted phases of these elements, in the same method. Most of those were relaxed by a learned potential and then loosely by DFT, which in a few left the potential's cell as it was.", "In our tests the cohesive energies of 22 transition metals missed by 0.4 eV per atom on average, and a compound carries its elements' errors in proportion.", "The states at the Fermi level are averaged over about 0.1 eV.", "A label such as B1 counts that element's sites, in the structure's order.", "The formation energy is relative to bcc W, hcp Ru and α-rhombohedral B."], "values": {"formation_energy_eV_per_atom": -0.313, "energy_above_hull_meV_per_atom": 44, "cohesive_energy_eV_per_atom": 6.82, "band_gap_eV": 0.0, "states_at_fermi_level_per_eV_per_atom": 0.33, "unenhanced_sommerfeld_coefficient_mJ_per_K2_per_mol_of_atoms": 0.77, "density_g_per_cm3": 9.89, "volume_Å3_per_atom": 9.19, "magnetic_order": "none", "formation_energy_with_spin_orbit_eV_per_atom": -0.306, "band_gap_with_spin_orbit_eV": 0.0, "states_at_fermi_level_with_spin_orbit_per_eV_per_atom": 0.33, "dimensions_of_bonding": 3, "is_polar": false, "nearest_neighbours_Å": {"B–B": 1.82, "Ru–B": 2.18, "W–B": 2.25}, "neighbours": {"W": "8 B (2 at 2.25 and 6 at 2.30 Å) and 6 W at 2.92 Å", "Ru": "8 B (2 at 2.18 and 6 at 2.25 Å) and 6 Ru at 2.92 Å", "B1": "3 B at 1.82 Å, 1 W at 2.25 Å and 3 Ru at 2.25 Å", "B2": "3 B at 1.82 Å, 1 Ru at 2.18 Å and 3 W at 2.30 Å"}, "lowest_mixture_of_other_formulas": [{"formula": "Ru2B3", "space_group": "P6_3/mmc", "share_of_atoms": 0.417, "formation_energy_eV_per_atom": -0.357, "structure_is_from": "the Materials Project"}, {"formula": "WB3", "space_group": "R-3m", "share_of_atoms": 0.333, "formation_energy_eV_per_atom": -0.312, "structure_is_by_analogy": true}, {"formula": "WB2", "space_group": "P6_3/mmc", "share_of_atoms": 0.25, "formation_energy_eV_per_atom": -0.367, "structure_is_from": "our own calculations"}], "energy_above_that_mixture_meV_per_atom": 31}, "structure": {"cell": {"a": 2.915, "c": 7.488}, "sites": [["W", "1a", 0, 0, 0], ["Ru", "1d", "1/3", "2/3", 0.5], ["B", "2g", 0, 0, 0.3], ["B", "2h", "1/3", "2/3", 0.2087]], "relaxed_in": "r²SCAN", "before_relaxation": {"source": "a calculated one, made by putting other elements into a structure from the Materials Project or the Crystallography Open Database and relaxing it with the learned potential PET-OMat", "space_group": "P-6m2", "cell": {"a": 2.907, "c": 7.582}, "sites": [["W", "1a", 0, 0, 0], ["Ru", "1d", "1/3", "2/3", 0.5], ["B", "2g", 0, 0, 0.2991], ["B", "2h", "1/3", "2/3", 0.209]]}}, "notes_on_the_results": {"notes": ["The crystal lies 44 meV per atom above another structure of this formula, one from our own calculations in space group Pmma. That structure has a formation energy of −0.357 eV per atom and 9.1 Å³ per atom, and is listed with 12 atoms in its primitive cell. On its own mesh of k-points, that structure's gap is zero in r²SCAN.", "The relaxed crystal is itself among the listed phases, one built by analogy with a form of WOsB₄.", "No lower state came from starting with parallel or opposed spins."]}, "run_times": {"relaxation_and_ground_state": ["r²SCAN single point, 10 runs: from 5 s (6 atoms, 864 k-points, light settings) to 37 s (12 atoms, 432 k-points, spin-polarised, light settings) on 4 vCPUs, summing to 1.9 min.", "r²SCAN relaxation, 2 runs (6 atoms): 7 s (845 k-points, 7 steps) and 40 s (2,023 k-points, 5 steps) on 4 vCPUs.", "r²SCAN single point with band energies (6 atoms, 1,176 k-points, bands at 278 k-points): 12 s on 4 vCPUs (Intel Xeon 6975P-C).", "r²SCAN single point with density of states (6 atoms, 400 k-points, 3,200-point k-mesh for the density of states): 10 s on 4 vCPUs (Intel Xeon 6975P-C).", "r²SCAN+SOC single point with density of states (6 atoms, 400 k-points, 3,200-point k-mesh for the density of states): 1.8 min on 4 vCPUs (AMD EPYC 7R43).", "Together these used 19 vCPU-minutes."]}}